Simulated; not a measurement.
{"formula": "La6Au2CO", "space_group": "P2_1/c", "property": "relaxed structure and formation energy", "method": {"name": "r²SCAN", "program": "our DFT code", "known_error": "On alloys and other crystals with few anions or none in our tests, it missed measured formation enthalpies by 0.05 eV per atom and volumes by 1.5% on average. Its competing phases and elements may have used any of our builds. Put on one zero, their energies agreed within 0.13 meV per atom in nine of ten, but about one magnetic run in fifty ended in another state."}, "notes": ["A learned potential took the relaxation's first steps, and DFT finished it. No distortion of lower symmetry was looked for, except any that an order of spins or orbitals brings, so the crystal may be unstable against one.", "The values with spin–orbit coupling rest on a further run, with no atom moved. All the others leave it out. In our tests on six compounds, our DFT code and VASP differed by 0.01 eV per atom on average in the coupling's effect on the formation energy.", "The hull is built from a list of measured and predicted phases of these elements, in the same method. Most of those were relaxed by a learned potential and then loosely by DFT, which in a few left the potential's cell as it was.", "In our tests the cohesive energies of 22 transition metals missed by 0.4 eV per atom on average, and a compound carries its elements' errors in proportion.", "The states at the Fermi level are averaged over about 0.1 eV.", "A label such as La1 counts that element's sites, in the structure's order.", "Our list of phases has no other structure of this formula, so none was compared."], "structure": {"cell": {"a": 6.993, "b": 7.337, "c": 12.321, "beta": 124.17}, "sites": [["La", "4e", 0.1451, 0.0259, 0.2472], ["La", "4e", 0.249, 0.7081, 0.0491], ["La", "4e", 0.3472, 0.2061, 0.051], ["Au", "4e", 0.2851, 0.0654, 0.7525], ["C", "2a", 0, 0, 0], ["O", "2d", 0.5, 0, 0.5]], "relaxed_in": "r²SCAN", "before_relaxation": {"source": "a calculated one from the Alexandria database", "space_group": "P2_1/c", "cell": {"a": 7.005, "b": 7.361, "c": 12.336, "beta": 124.19}, "sites": [["La", "4e", 0.1465, 0.025, 0.2465], ["La", "4e", 0.2459, 0.7074, 0.0479], ["La", "4e", 0.3469, 0.205, 0.0493], ["Au", "4e", 0.2865, 0.0667, 0.7526], ["C", "2a", 0, 0, 0], ["O", "2d", 0.5, 0, 0.5]]}}, "values": {"formation_energy_eV_per_atom": -1.065, "energy_above_hull_meV_per_atom": 0, "cohesive_energy_eV_per_atom": 5.15, "band_gap_eV": 0.0, "states_at_fermi_level_per_eV_per_atom": 0.6, "unenhanced_sommerfeld_coefficient_mJ_per_K2_per_mol_of_atoms": 1.42, "density_g_per_cm3": 7.97, "volume_Å3_per_atom": 26.16, "magnetic_order": "none", "formation_energy_with_spin_orbit_eV_per_atom": -1.082, "band_gap_with_spin_orbit_eV": 0.0, "states_at_fermi_level_with_spin_orbit_per_eV_per_atom": 0.61, "dimensions_of_bonding": 3, "is_polar": false, "nearest_neighbours_Å": {"La–C": 2.61, "La–O": 2.63, "La–Au": 3.07}, "neighbours": {"La1": "1 C at 2.62 Å, 1 O at 2.69 Å (C–La–O 148°), 2 Au at 3.08 and 3.14 Å and 8 La at 3.66 to 3.79 Å", "La2": "1 C at 2.61 Å, 1 O at 2.64 Å (C–La–O 150°), 3 Au (1 at 3.11, 1 at 3.23 and 1 at 3.64 Å) and 8 La at 3.67 to 3.78 Å", "La3": "1 C at 2.62 Å, 1 O at 2.63 Å (C–La–O 149°), 3 Au (1 at 3.07, 1 at 3.22 and 1 at 3.60 Å) and 8 La at 3.66 to 3.79 Å", "Au": "8 La at 3.07 to 3.64 Å", "C": "6 La (2 at 2.61 and 4 at 2.62 Å) [CLa₆ octahedron]", "O": "6 La (2 at 2.63, 2 at 2.64 and 2 at 2.69 Å) [OLa₆ octahedron]"}, "lowest_mixture_of_other_formulas": [{"formula": "La2Au", "space_group": "Pnma", "share_of_atoms": 0.5, "formation_energy_eV_per_atom": -0.632, "structure_is_from": "the Materials Project"}, {"formula": "La3CO2", "space_group": "Fddd", "share_of_atoms": 0.3, "formation_energy_eV_per_atom": -2.17, "structure_is_by_analogy": true}, {"formula": "La5Au2C2", "space_group": "Pbam", "share_of_atoms": 0.15, "formation_energy_eV_per_atom": -0.554, "structure_is_by_analogy": true}, {"formula": "La2C", "space_group": "R-3m", "share_of_atoms": 0.05, "formation_energy_eV_per_atom": -0.223, "structure_is_by_analogy": true}], "energy_above_that_mixture_meV_per_atom": -4}, "notes_on_the_results": {"notes": ["The formation energy is relative to double hcp La, fcc Au, graphite and O₂ molecules.", "No lower state came from starting with parallel spins."]}, "run_times": {"relaxation_and_ground_state": ["The learned potential PET-MAD, first guess at the structure, which DFT may not use (20 atoms): 12 s on 4 vCPUs (Intel Xeon).", "Our DFT code, r²SCAN single point (20 atoms, 24 k-points, spin-polarised): 86 s on 4 vCPUs (Intel Xeon).", "Our DFT code, r²SCAN single point, 4 runs (20 atoms): from 11 s (72 k-points, light settings) to 25 s (72 k-points, spin-polarised, light settings) on 16 vCPUs (AMD EPYC), summing to 76 s.", "Our DFT code, r²SCAN relaxation (20 atoms, 72 k-points, 6 steps): 22 s on 16 vCPUs (AMD EPYC).", "Our DFT code, r²SCAN single point with band energies (20 atoms, 96 k-points, bands at 160 k-points): 31 s on 16 vCPUs (AMD EPYC).", "Our DFT code, r²SCAN single point with density of states (20 atoms, 36 k-points, 288-point k-mesh for the density of states): 24 s on 16 vCPUs (AMD EPYC).", "Our DFT code, r²SCAN+SOC single point with density of states (20 atoms, 36 k-points, 288-point k-mesh for the density of states): 3.6 min on 16 vCPUs (Intel Xeon).", "Together these used 1.7 vCPU-hours."]}}